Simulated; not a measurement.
{"formula": "(NH4)2NaAlF6", "space_group": "Fm-3m", "property": "phonon spectrum", "method": {"name": "harmonic phonons by finite displacements in r²SCAN", "program": "Our DFT code for the forces and phonopy 4.13 for the interpolation, with our own scripts for the force constants and sums", "known_error": "In our tests of r²SCAN, 11 of 136 crystals with a measured structure had an imaginary mode, and in 7 crystals whose lowest mode was at 20i to 73i cm⁻¹, VASP's lay within 9 cm⁻¹ of it."}, "notes": ["The force constants are from frozen waves at 8 distinct wavevectors, on a superlattice that is at least 23 Å across.", "The LO–TO splitting is from Born charges and ε∞ found by perturbation theory in our DFT code with r²SCAN.", "The optical frequencies at Γ are without the shift of the longitudinal modes.", "The zone's boundary is listed only where a wave doubles the cell.", "The dispersion's lines are in the reciprocal axes of the conventional cell, and run from Γ up to the wave that doubles the primitive cell. At ζ = 0 the longitudinal modes have their shift for that direction.", "A negative frequency is an imaginary one.", "The remaining notes are on the crystal's structure and ground state.", "The gap in r²SCAN is typically 20 to 30% too narrow, by our tests."], "caution": "Some of these results are doubtful; see the notes after them.", "structure": {"cell": {"a": 8.364}, "sites": [["Na", "4a", 0, 0, 0], ["Al", "4b", 0.5, 0.5, 0.5], ["N", "8c", 0.25, 0.25, 0.25], ["H", "32f", 0.3204, 0.3204, 0.3204], ["F", "24e", 0.2832, 0, 0]], "relaxed_in": "r²SCAN", "starting_structure": "a measured one from the Crystallography Open Database"}, "values": {"has_imaginary_modes": true, "most_imaginary_frequency_cm-1": -321, "most_imaginary_at": "Γ", "highest_frequency_cm-1": 3527, "optical_frequencies_at_gamma_cm-1": [-321, -321, -321, -292, -292, -292, 116, 116, 116, 171, 171, 171, 203, 203, 203, 204, 204, 204, 236, 236, 236, 316, 316, 316, 377, 377, 377, 381, 381, 537, 577, 577, 577, 1415, 1415, 1415, 1444, 1444, 1444, 1657, 1657, 1728, 1728, 3409, 3418, 3479, 3479, 3479, 3490, 3490, 3490], "highest_longitudinal_frequency_at_gamma_cm-1": 3522, "frequencies_at_zone_boundary_cm-1": {"L": [-319, -293, -279, -279, -259, -259, 72, 72, 100, 100, 125, 149, 153, 153, 158, 204, 204, 204, 213, 213, 220, 220, 225, 232, 317, 317, 344, 380, 380, 393, 393, 402, 534, 578, 578, 638, 1412, 1413, 1413, 1425, 1425, 1473, 1684, 1684, 1684, 1684, 3414, 3414, 3479, 3479, 3481, 3490, 3490, 3523], "X": [-305, -300, -300, -267, -267, -170, 83, 83, 89, 119, 119, 146, 152, 152, 166, 177, 177, 178, 213, 215, 215, 230, 230, 249, 314, 314, 333, 384, 391, 391, 403, 430, 532, 595, 595, 603, 1401, 1402, 1402, 1427, 1427, 1480, 1653, 1679, 1688, 1710, 3415, 3418, 3480, 3480, 3480, 3490, 3490, 3527]}, "dispersion_cm-1": {"(ζ, 0, 0)": {"ζ = 0": [-321, -321, -321, -292, -292, -292, 0, 0, 0, 116, 116, 116, 171, 171, 186, 203, 203, 203, 204, 204, 236, 236, 236, 279, 316, 316, 316, 377, 377, 381, 381, 397, 537, 577, 577, 639, 1415, 1415, 1415, 1444, 1444, 1474, 1657, 1657, 1728, 1728, 3409, 3418, 3479, 3479, 3479, 3490, 3490, 3522], "ζ = 1/2": [-313, -302, -302, -288, -288, -243, 57, 57, 99, 104, 118, 118, 155, 155, 182, 191, 195, 195, 214, 214, 228, 231, 231, 262, 316, 316, 325, 382, 384, 384, 398, 403, 535, 585, 585, 624, 1408, 1413, 1413, 1432, 1432, 1477, 1655, 1668, 1708, 1719, 3411, 3417, 3479, 3479, 3479, 3490, 3490, 3524], "ζ = 1": [-305, -300, -300, -267, -267, -170, 83, 83, 89, 119, 119, 146, 152, 152, 166, 177, 177, 178, 213, 215, 215, 230, 230, 249, 314, 314, 333, 384, 391, 391, 403, 430, 532, 595, 595, 603, 1401, 1402, 1402, 1427, 1427, 1480, 1653, 1679, 1688, 1710, 3415, 3418, 3480, 3480, 3480, 3490, 3490, 3527]}, "(ζ, ζ, 0)": {"ζ = 0": [-321, -321, -321, -292, -292, -292, 0, 0, 0, 116, 116, 116, 171, 171, 186, 203, 203, 203, 204, 204, 236, 236, 236, 279, 316, 316, 316, 377, 377, 381, 381, 397, 537, 577, 577, 639, 1415, 1415, 1415, 1444, 1444, 1474, 1657, 1657, 1728, 1728, 3409, 3418, 3479, 3479, 3479, 3490, 3490, 3522], "ζ = 1/2": [-314, -293, -286, -284, -255, -246, 67, 86, 102, 114, 119, 125, 153, 159, 165, 190, 190, 207, 211, 215, 219, 223, 229, 250, 316, 323, 326, 380, 391, 394, 396, 400, 534, 578, 592, 628, 1408, 1408, 1419, 1420, 1431, 1475, 1671, 1673, 1695, 1698, 3413, 3416, 3479, 3479, 3483, 3487, 3489, 3523], "ζ = 1": [-305, -300, -300, -267, -267, -170, 83, 83, 89, 119, 119, 146, 152, 152, 166, 177, 177, 178, 213, 215, 215, 230, 230, 249, 314, 314, 333, 384, 391, 391, 403, 430, 532, 595, 595, 603, 1401, 1402, 1402, 1427, 1427, 1480, 1653, 1679, 1688, 1710, 3415, 3418, 3480, 3480, 3480, 3490, 3490, 3527]}, "(ζ, ζ, ζ)": {"ζ = 0": [-321, -321, -321, -292, -292, -292, 0, 0, 0, 116, 116, 116, 171, 171, 186, 203, 203, 203, 204, 204, 236, 236, 236, 279, 316, 316, 316, 377, 377, 381, 381, 397, 537, 577, 577, 639, 1415, 1415, 1415, 1444, 1444, 1474, 1657, 1657, 1728, 1728, 3409, 3418, 3479, 3479, 3479, 3490, 3490, 3522], "ζ = 1/4": [-318, -299, -299, -292, -274, -274, 45, 45, 95, 111, 111, 120, 163, 163, 166, 204, 204, 207, 207, 207, 229, 229, 234, 258, 316, 316, 332, 378, 378, 388, 388, 399, 536, 578, 578, 639, 1414, 1414, 1414, 1435, 1435, 1474, 1662, 1662, 1714, 1714, 3411, 3417, 3479, 3479, 3481, 3490, 3490, 3522], "ζ = 1/2": [-319, -293, -279, -279, -259, -259, 72, 72, 100, 100, 125, 149, 153, 153, 158, 204, 204, 204, 213, 213, 220, 220, 225, 232, 317, 317, 344, 380, 380, 393, 393, 402, 534, 578, 578, 638, 1412, 1413, 1413, 1425, 1425, 1473, 1684, 1684, 1684, 1684, 3414, 3414, 3479, 3479, 3481, 3490, 3490, 3523]}}, "density_of_states": {"bin_width_cm-1": 200, "percent_of_modes": [21, 25, 8, 2, 0, 0, 0, 11, 7, 0, 0, 0, 0, 0, 0, 0, 0, 15], "percent_imaginary": 11.1}, "mean_frequency_cm-1": null, "zero_point_energy_meV_per_atom": null, "vibrational_entropy_J_per_K_mol_atoms": null, "isochoric_heat_capacity_J_per_K_mol_atoms": null}, "ground_state": {"method": "r²SCAN", "program": "our DFT code", "energy_above_hull_meV_per_atom": 0, "magnetic_order": "none"}, "notes_on_the_results": {"notes": ["There are imaginary modes at 8 of the 8 wavevectors that were calculated. The lowest calculated mode is 321i cm⁻¹ at Γ. It has 96% of its kinetic energy on H. H moves furthest. So the crystal would distort at 0 K, unless zero-point motion prevents it. Heat can make such a structure stable, which harmonic phonons can't show.", "The sums over the modes don't count as values, since they need every mode to be real. With every imaginary mode, which is 11.1% of all, taken as a real one of the same size, the sums over the zone give a mean frequency of 982 cm⁻¹, a zero-point energy of 182.6 meV per atom, and at 298 K an entropy of 15.6 and a heat capacity of 14.3 J/(K·mol of atoms). The lowest gap in the spectrum runs from 279 to 314 cm⁻¹."]}, "run_times": {"this_property": ["Our DFT code, r²SCAN single point, 7 runs (18 atoms, 4×4×4 k-mesh): 7 to 20 s each on 4 vCPUs (AMD EPYC), summing to 94 s.", "Our DFT code, r²SCAN single point, 56 runs: from 7 s (36 atoms, 32 k-points) to 27 s (72 atoms, 16 k-points) on 16 vCPUs, summing to 14 min.", "Our DFT code, r²SCAN DFPT permittivity and Born charges with their ground state (18 atoms, 4×4×4 k-mesh, further k-points of its own for the field's response): 15 s on 4 vCPUs (AMD EPYC).", "phonopy, phonon spectrum and thermal properties from given force constants (18 atoms): 6 s on 4 vCPUs (AMD EPYC).", "phonopy, phonon density of states from given force constants (18 atoms): 6 s on 4 vCPUs (AMD EPYC).", "phonopy, phonon dispersion from given force constants (18 atoms): 3 s on 4 vCPUs (AMD EPYC).", "Together these used 3.8 vCPU-hours."]}}